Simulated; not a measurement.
{"material": "amorphous Si₅₇Al₄₃ oxynitride with 37% N", "family": "silicate glasses and oxynitrides", "design": {"base": "Al", "second": "Si", "second_percent": 57, "third": null, "third_percent": 0, "fourth": null, "fourth_percent": 0, "nitrogen": 37}, "nominal_atomic_percent": {"Al": 17.16, "N": 22.24, "O": 37.86, "Si": 22.74}, "method": "The learned potential PET-MAD-S 1.6 cooled 6 melts of about 102 atoms (starting temperature 3900 to 4200 K) at 86 to 93 K/ps, with its pressure corrected to DFT's, to 45% of their starting temperature, and then to 300 K in a few ps. r²SCAN+rVV10 then relaxed each glass's atoms and volume at 0 K. Springs kept the hot anions from pairing. So fast a quench leaves more disorder than a real glass has, and the composition may really crystallise or unmix. VASP then calculated the cells in r²SCAN+rVV10 at one k-point, without spin. A cell counts as relaxed if no force is over 0.15 eV/Å. A learned potential proposes how the ions follow a strain or a field, and directions in which it slides are pinned. That can leave one cell's modulus a fifth too high. The moduli are Voigt's averages, an upper bound. Neighbours are counted within 1.32 times the cation's usual distance to its three nearest anions, and their means are over the cations. The mean bond length averages each kind of bond's median. The formation energy is from the elements' crystals and molecules, whose runs had their own cutoff and k-meshes, with no correction. The electrons' responses are plain r²SCAN's. The spectrum is of independent electrons on a finer mesh, with the empty bands raised by HSE06's shift. Tauc's line is fitted where α is 30,000 to 200,000 per cm, and no gap is given where it ends well below the cells' lowest transitions. The index is at 633 nm, from ε∞ in a finite field, with that spectrum's dispersion.", "check_against_measurements": {"summary": "Against measurements on dense films and bulk glasses of oxides and oxynitrides, this method's mean error, and its root-mean-square error in a change, were: density 1% low and 5% (45 cases); Young's modulus 18% low and 21% (29 cases); index 1% high and 3% (34 cases); dielectric constant κ 3% low and 37% (76 cases); Tauc gap 13% low and 23% (31 cases, and 1 with no value). Over amorphous materials of all sorts, they were 1% high and 2% for 50 bond lengths, and 1% high and 13% for 53 coordination numbers. No formation energy or thermal conductivity was compared.", "properties": {"density": {"bar": "met", "least_change_taken_as_resolved": "12%"}, "Young's modulus": {"bar": "missed, with an error in a change of 21% (23% among films), against a bar of 11% and 64% for predicting no change", "least_change_taken_as_resolved": "26%"}, "refractive index": {"bar": "missed, with an error in a change of 4.1% among films, against a bar of 3.5% and 19% for predicting no change", "least_change_taken_as_resolved": "7%"}, "dielectric constant κ": {"bar": "missed, with an error in a change of 37% (45% among films), against a bar of 15% and 90% for predicting no change", "least_change_taken_as_resolved": "57%"}, "Tauc gap": {"bar": "missed, with an error in a change of 23%, against a bar of 9% and 39% for predicting no change", "least_change_taken_as_resolved": "26%"}, "mean bond length": {"bar": "missed, with an error in a change of 2.7% among films, against a bar of 2% and 22% for predicting no change", "least_change_taken_as_resolved": "4%"}, "mean coordination number": {"bar": "missed, with an error in a change of 13% (15% among films), against a bar of 10% and 69% for predicting no change", "least_change_taken_as_resolved": "17%"}}}, "density_g_per_cm3": {"mean": 2.901, "standard_error": 0.017, "cells": 6}, "youngs_modulus_gpa": {"mean": 167.149, "standard_error": 3.206, "cells": 6}, "refractive_index": {"mean": 1.765, "standard_error": 0.007, "cells": 4}, "static_dielectric_constant": {"mean": 7.366, "standard_error": 0.124, "cells": 4}, "tauc_gap_ev": {"mean": 5.314, "standard_error": 0.28, "cells": 4}, "mean_coordination": {"mean": 4.136, "standard_error": 0.031, "cells": 6}, "mean_bond_length_angstrom": {"mean": 1.749, "standard_error": 0.003, "cells": 6}, "formation_energy_ev_per_atom": {"mean": -2.297, "standard_error": 0.008, "cells": 6}, "reuss_lower_bound_on_youngs_modulus_gpa": 162.251, "neighbours": {"Al": {"N": {"number": 1.714, "median_distance_angstrom": 1.88}, "O": {"number": 2.6, "median_distance_angstrom": 1.806}}, "N": {"Al": {"number": 1.333, "median_distance_angstrom": 1.88}, "Si": {"number": 1.919, "median_distance_angstrom": 1.719}}, "O": {"Al": {"number": 1.182, "median_distance_angstrom": 1.806}, "Si": {"number": 1.268, "median_distance_angstrom": 1.641}}, "Si": {"N": {"number": 1.877, "median_distance_angstrom": 1.719}, "O": {"number": 2.123, "median_distance_angstrom": 1.641}}}, "spectrum": {"note": "Near and below the gap it includes the defect states that so fast a quench leaves.", "photon_energy_ev": [4.3, 4.8, 5.3, 5.8, 6.3, 6.8, 7.3, 7.8, 8.3], "epsilon_2": [0.009, 0.017, 0.082, 0.154, 0.285, 0.479, 0.807, 1.25, 1.737]}, "notes_on_the_results": {"remarks": ["HSE06's highest filled and lowest empty levels at Γ, which may be a defect's, lie 4.61, 4.80, 3.79, 4.40 eV apart in the cells. It puts the six levels on each side of the gap 0.95 eV further apart, on average, than r²SCAN does.", "Tauc's line is fitted to the cells' mean r²SCAN spectrum of independent electrons, raised by that much, where α is 30,000 to 200,000 cm⁻¹. α first reaches 10,000 cm⁻¹ at 5.15 eV and 100,000 cm⁻¹ at 7.00 eV.", "The cells' own indices are 1.748, 1.768, 1.780, 1.766, and those cells' mean density is 2.910 g/cm³."]}, "run_times": ["melt and quench on the learned potential PET-MAD-S 1.6 (with VASP's single points, to correct its pressure), 6 runs (100 to 103 atoms): 4,998 to 5,965 s each on 4 vCPUs (AMD EPYC, Intel Xeon).", "r²SCAN+rVV10 relaxation in VASP, 6 runs (100 to 103 atoms): 187 to 334 s each on 16 vCPUs (AMD EPYC, Intel Xeon).", "r²SCAN response to a field in VASP, 4 runs (100 to 103 atoms): 355 to 743 s each on 16 vCPUs (AMD EPYC, Intel Xeon).", "r²SCAN+rVV10 force constants in VASP, 4 runs (100 to 103 atoms): 350 to 766 s each on 16 vCPUs (AMD EPYC).", "r²SCAN+rVV10 elastic constants in VASP, 6 runs (100 to 103 atoms): 430 to 991 s each on 16 vCPUs (AMD EPYC, Intel Xeon).", "HSE06 levels in VASP, 4 runs (100 to 103 atoms): 115 to 145 s each on 16 vCPUs (AMD EPYC, Intel Xeon).", "r²SCAN optical spectrum in VASP, 4 runs (100 to 103 atoms): 291 to 448 s each on 16 vCPUs (AMD EPYC, Intel Xeon)."]}